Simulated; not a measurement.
{"formula": "Cd3IO6", "space_group": "R-3", "property": "relaxed structure and formation energy", "method": {"name": "r²SCAN", "program": "our DFT code", "known_error": "On oxides and halides in our tests, it missed measured formation enthalpies by 0.07 eV per atom and volumes by 1% on average. Its competing phases and elements may have used any of our builds. Put on one zero, their energies agreed within 0.13 meV per atom in nine of ten, but about one magnetic run in fifty ended in another state."}, "notes": ["A learned potential took the relaxation's first steps, and DFT finished it. No distortion of lower symmetry was looked for, except any that an order of spins or orbitals brings, so the crystal may be unstable against one.", "The values with spin–orbit coupling rest on a further run, with no atom moved. All the others leave it out. In our tests on six compounds, our DFT code and VASP differed by 0.01 eV per atom on average in the coupling's effect on the formation energy.", "The hull is built from a list of measured and predicted phases of these elements, in the same method. Most of those were relaxed by a learned potential and then loosely by DFT, which in a few left the potential's cell as it was.", "A label such as I1 counts that element's sites, in the structure's order.", "The formation energy is relative to hcp Cd, solid I₂ and O₂ molecules.", "The gap of an oxide of Zn, Cd, In or tetravalent Sn in r²SCAN is often half the real one."], "structure": {"cell": {"a": 9.258, "c": 11.434}, "sites": [["Cd", "18f", 0.0335, 0.2567, 0.2157], ["I", "3a", 0, 0, 0], ["I", "3b", 0, 0, 0.5], ["O", "18f", 0.0188, 0.1829, 0.8837], ["O", "18f", 0.0394, 0.1865, 0.4073]], "relaxed_in": "r²SCAN", "before_relaxation": {"source": "a calculated one from the Open Quantum Materials Database", "space_group": "R-3", "cell": {"a": 9.285, "c": 11.491}, "sites": [["Cd", "18f", 0.0336, 0.2562, 0.2158], ["I", "3a", 0, 0, 0], ["I", "3b", 0, 0, 0.5], ["O", "18f", 0.0194, 0.1831, 0.8847], ["O", "18f", 0.0383, 0.1876, 0.4071]]}}, "values": {"formation_energy_eV_per_atom": -0.919, "energy_above_hull_meV_per_atom": 19, "cohesive_energy_eV_per_atom": 3.07, "band_gap_eV": 1.3, "gap_is_direct": false, "least_direct_gap_eV": 1.56, "density_g_per_cm3": 6.58, "volume_Å3_per_atom": 14.14, "magnetic_order": "none", "formation_energy_with_spin_orbit_eV_per_atom": -0.908, "band_gap_with_spin_orbit_eV": 1.3, "least_direct_gap_with_spin_orbit_eV": 1.55, "dimensions_of_bonding": 3, "is_polar": false, "nearest_neighbours_Å": {"I–O": 1.9, "Cd–O": 2.19}, "neighbours": {"Cd": "6 O (5 at 2.19 to 2.34 and 1 at 2.66 Å)", "I1": "6 O at 2.09 Å [IO₆ octahedron, angles 84 to 96°]", "I2": "6 O at 1.90 Å [IO₆ octahedron]", "O1": "1 I at 2.09 Å and 3 Cd (1 at 2.19, 1 at 2.26 and 1 at 2.34 Å)", "O2": "1 I at 1.90 Å and 3 Cd (1 at 2.29, 1 at 2.31 and 1 at 2.66 Å)"}, "shortest_distances_of_other_pairs_Å": {"Cd–Cd": 3.4}, "lowest_mixture_of_other_formulas": [{"formula": "Cd5I2O12", "space_group": "P2_1", "share_of_atoms": 0.831, "formation_energy_eV_per_atom": -0.886, "structure_is_by_analogy": true}, {"formula": "CdO", "space_group": "Fm-3m", "share_of_atoms": 0.15, "formation_energy_eV_per_atom": -1.257, "structure_is_from": "the Materials Project"}, {"formula": "CdI2", "space_group": "P6_3mc", "share_of_atoms": 0.019, "formation_energy_eV_per_atom": -0.728, "structure_is_from": "the Materials Project"}], "energy_above_that_mixture_meV_per_atom": 19}, "notes_on_the_results": {"notes": ["Through its 6 O, Cd shares edges with 4 Cd and 2 I, and corners with 4 Cd (Cd–O–Cd 112 to 115°) and 2 I. Through its 6 O, each I shares edges with 6 Cd, and corners with 6 Cd.", "Another structure of this formula, one built by analogy with a form of Cd₃TeO₆, in space group P1, lies 7 meV per atom below the crystal. That structure has a formation energy of −0.927 eV per atom and 14.2 Å³ per atom, and is listed with 20 atoms in its primitive cell. On its own mesh of k-points, that structure's gap is 1.4 eV in r²SCAN.", "The relaxed crystal is itself among the listed phases, one from OQMD.", "No moments survive from a start with parallel spins.", "The band gap is indirect, from the zone-boundary point k = (0, 0.5, 1) to Γ. The least direct gap lies at the zone-boundary point k = (0.5, 0, 0.5). Here k is in the reciprocal axes of the conventional cell."]}, "run_times": {"relaxation_and_ground_state": ["The learned potential PET-MAD, first guess at the structure, which DFT may not use (20 atoms): 12 s on 4 vCPUs (AMD EPYC).", "Our DFT code, r²SCAN single point, 3 runs (20 atoms): from 11 s (3×3×3 k-mesh) to 32 s (128 k-points) on 4 vCPUs (Intel Xeon), summing to 62 s.", "Our DFT code, r²SCAN relaxation (20 atoms, 32 k-points, 7 steps): 10 s on 16 vCPUs (Intel Xeon).", "Our DFT code, r²SCAN single point with band energies, 2 runs (20 atoms, 32 k-points): 12 s (bands at 63 k-points) and 14 s (bands at 55 k-points) on 16 vCPUs (Intel Xeon).", "Our DFT code, r²SCAN+SOC single point with band energies (20 atoms, 3×3×3 k-mesh, bands at 9 k-points): 13 s on 16 vCPUs (Intel Xeon).", "Together these used 18 vCPU-minutes."]}}